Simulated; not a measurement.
{"formula": "BiAsO4", "space_group": "P2_1/c", "property": "Seebeck coefficient against doping and temperature", "of": {"carriers": "electrons"}, "method": {"name": "Boltzmann equation at a constant relaxation time, on r²SCAN's bands with spin–orbit coupling", "program": "The DFT code and BoltzTraP2 26.3.1", "known_error": "In our only tests with gaps over 1 eV in r²SCAN, on three oxides and TiCoSb, whose gaps reach 2.2 eV, it fell short of all 14 measured coefficients, typically by a third."}, "notes": ["BoltzTraP2 interpolated the bands from 250 k-points that symmetry leaves distinct, and misses further points near the edges by about 1 meV.", "Each mass is that of one parabolic band with as many electrons and the same conductivity or Seebeck coefficient.", "The values without an axis are for grains of all orientations side by side. In so low a symmetry the axes are the conductivity's principal ones, which are found anew at each doping and temperature.", "While one sign of carrier conducts, the coefficient depends on how the relaxation time changes with energy, and not on its length. The second set of values has scattering in proportion to the density of states, which in doped crystals missed measurements by more, nearly always falling short, and sometimes had the wrong sign.", "The highest power factor is sought among the dopings of 10¹⁷ to 10²¹ per cm³ that give the coefficient the carriers' own sign, and leave the Fermi level within 0.5 eV of the gap.", "Doping only moves the Fermi level in the static crystal's bands, which is crude at 10²¹ per cm³. Phonon drag and polarons are left out, and whether the crystal can be so doped or so heated isn't calculated.", "The remaining notes are on the crystal's structure and ground state.", "With spin–orbit coupling a gap in r²SCAN is usually too narrow, so it needn't be nearer the real one than the gap without."], "structure": {"cell": {"a": 6.744, "b": 7.206, "c": 8.301, "beta": 126.66}, "sites": [["Bi", "4e", 0.1971, 0.1323, 0.2824], ["As", "4e", 0.3137, 0.6636, 0.202], ["O", "4e", 0.1347, 0.6433, 0.6124], ["O", "4e", 0.1629, 0.5035, 0.2372], ["O", "4e", 0.3599, 0.6018, 0.0267], ["O", "4e", 0.3878, 0.2076, 0.1084]], "relaxed_in": "r²SCAN", "starting_structure": "a measured one from the Crystallography Open Database"}, "values": {"net_doping_per_cm3": [1e+18, 1e+19, 1e+20, 1e+21], "seebeck_coefficient_microvolt_per_K": {"300 K": [-570, -373, -190, -61], "600 K": [-669, -471, -277, -104], "900 K": [-718, -520, -323, -136]}, "seebeck_coefficient_with_scattering_by_density_of_states_microvolt_per_K": {"300 K": [-504, -308, -124, -17], "600 K": [-597, -399, -206, -47], "900 K": [-653, -455, -259, -80]}, "seebeck_coefficient_by_axis_microvolt_per_K": {"best conducting": {"300 K": [-570, -374, -192, -65], "600 K": [-672, -474, -280, -106], "900 K": [-720, -521, -324, -135]}, "second": {"300 K": [-566, -370, -191, -51], "600 K": [-666, -468, -273, -102], "900 K": [-719, -521, -324, -142]}, "third": {"300 K": [-574, -377, -186, -63], "600 K": [-666, -468, -274, -100], "900 K": [-716, -517, -320, -133]}}, "conductivity_over_relaxation_time_1e18_per_ohm_m_s": {"300 K": [0.023, 0.23, 2.3, 18], "600 K": [0.019, 0.19, 1.9, 15], "900 K": [0.015, 0.15, 1.5, 12]}, "conductivity_over_relaxation_time_by_axis_1e18_per_ohm_m_s": {"best conducting": {"300 K": [0.034, 0.34, 3.3, 27], "600 K": [0.029, 0.29, 2.8, 23], "900 K": [0.023, 0.23, 2.2, 18]}, "second": {"300 K": [0.018, 0.18, 1.8, 13], "600 K": [0.015, 0.15, 1.4, 11], "900 K": [0.011, 0.11, 1.1, 8.8]}, "third": {"300 K": [0.018, 0.18, 1.7, 13], "600 K": [0.014, 0.14, 1.4, 11], "900 K": [0.011, 0.11, 1.1, 8.7]}}, "fermi_level_above_the_conduction_band_bottom_eV": {"300 K": [-0.11, -0.05, 0.03, 0.16], "600 K": [-0.28, -0.16, -0.03, 0.13], "900 K": [-0.48, -0.3, -0.12, 0.1]}, "conductivity_mass_in_electron_masses": {"300 K": [1.2, 1.2, 1.2, 1.6], "600 K": [1.5, 1.5, 1.5, 1.9], "900 K": [1.9, 1.9, 1.9, 2.4]}, "seebeck_mass_in_electron_masses": {"300 K": [1.8, 1.8, 1.9, 2.1], "600 K": [1.9, 2.0, 2.0, 1.9], "900 K": [1.9, 1.9, 1.9, 1.8]}, "highest_power_factor_over_relaxation_time_1e10_W_per_m_K2_s": {"300 K": 9.4, "600 K": 20, "900 K": 24}, "doping_at_that_power_factor_per_cm3": {"300 K": 3e+20, "600 K": 4e+20, "900 K": 6e+20}, "seebeck_coefficient_at_that_power_factor_microvolt_per_K": {"300 K": -122, "600 K": -166, "900 K": -181}, "gap_of_these_bands_eV": 3.47}, "ground_state": {"method": "r²SCAN", "program": "dft", "energy_above_hull_meV_per_atom": 0, "magnetic_order": "none"}, "notes_on_the_results": {"notes": ["The bands have a gap of 3.47 eV, against a gap of 3.95 eV without spin–orbit coupling.", "Within 0.3 eV of their bottom, the conduction bands have minima at the zone-boundary point k = (0.5, 0.5, 0) (one valley, shared by 2 bands). Here k is in the reciprocal axes of the conventional cell. Valleys with a barrier of under 15 meV between them count as one.", "The remaining notes are on the crystal's structure and ground state.", "Without spin–orbit coupling, a wide gap in r²SCAN of an oxide of Bi is typically within about 10% of the measured edge of absorption."]}, "run_times": {"this_property": ["r²SCAN+SOC single point with band energies, 4 runs (24 atoms, 36 k-points): from 27 s (bands at 26 k-points) to 81 s (bands at 110 k-points) on 16 vCPUs (AMD EPYC), summing to 3.8 min.", "BoltzTraP2, band interpolation and Boltzmann transport (24 atoms, 18 bands, 250 irreducible k-points): 6 s on 4 vCPUs (AMD EPYC).", "BoltzTraP2, band interpolation and search for valleys (24 atoms, 18 bands, 250 irreducible k-points): 3 s on 4 vCPUs (AMD EPYC).", "Together these used 61 vCPU-minutes."]}}